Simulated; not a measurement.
{"formula": "Fe4Pd15Sb", "space_group": "P4/mmm", "property": "relaxed structure and formation energy", "method": {"name": "r²SCAN", "program": "dft", "known_error": "On magnetic metals in our tests, it missed measured formation enthalpies by 0.08 eV per atom and volumes by 2% on average. Its competing phases and elements may have used any of our builds. Put on one zero, their energies agreed within 0.13 meV per atom in nine of ten, but about one magnetic run in fifty ended in another state."}, "notes": ["A learned potential took the relaxation's first steps, and DFT finished it. No distortion of lower symmetry was looked for, except any that an order of spins or orbitals brings, so the crystal may be unstable against one.", "The values with spin–orbit coupling rest on a further run, with no atom moved and the spins started along c. All the others leave it out.", "The hull is built from a list of measured and predicted phases of these elements, in the same method. Most of those were relaxed by a learned potential and then loosely by DFT, which in a few left the potential's cell as it was.", "In our tests the cohesive energies of 22 transition metals missed by 0.4 eV per atom on average, and a compound carries its elements' errors in proportion.", "The states at the Fermi level are averaged over about 0.1 eV.", "A label such as Fe1 counts that element's sites, in the structure's order.", "Our list of phases has no other structure of this formula, so none was compared.", "r²SCAN puts the magnetic metals Cr, Fe and Co too low in energy beside many of their compounds, so one that has been made can seem unstable, most of all where that element is among its competing phases. In our tests, the formation energies of CoSb, Co₂P, Zr₂Co, HfCo₂, FeGe, FeSi and Cr₃Si lay about 0.1 to 0.2 eV per atom above measured ones, but those of Pt's alloys with Cr or Fe (CrPt₃, FePt, FePt₃ and Fe₃Pt) lay about as far below.", "r²SCAN can give a metal moments that are too large, or that the real one lacks, and can choose the wrong order."], "caution": "Some of these results are doubtful; see the notes after them.", "values": {"formation_energy_eV_per_atom": -0.195, "energy_above_hull_meV_per_atom": 17, "cohesive_energy_eV_per_atom": 4.33, "band_gap_eV": 0.0, "states_at_fermi_level_per_eV_per_atom": 0.45, "unenhanced_sommerfeld_coefficient_mJ_per_K2_per_mol_of_atoms": 1.06, "density_g_per_cm3": 10.92, "volume_Å3_per_atom": 14.76, "magnetic_order": "antiferromagnetic", "kind_of_order_is_decided_in_this_method": false, "net_moment_μB_per_formula_unit": 0.0, "formation_energy_with_spin_orbit_eV_per_atom": -0.192, "band_gap_with_spin_orbit_eV": 0.0, "states_at_fermi_level_with_spin_orbit_per_eV_per_atom": 0.45, "dimensions_of_bonding": 3, "is_polar": false, "nearest_neighbours_Å": {"Fe–Pd": 2.72, "Pd–Pd": 2.72, "Pd–Sb": 2.76}, "neighbours": {"Fe1 and Fe2": "12 Pd at 2.72 to 2.76 Å [cuboctahedron]", "Pd1": "4 Sb at 2.76 Å and 8 Pd at 2.85 Å [cuboctahedron]", "Pd2, Pd3 and Pd4": "8 Pd at 2.72 to 2.76 Å and 4 Fe at 2.73 to 2.76 Å [cuboctahedron]", "Pd5": "8 Pd (2 at 2.72, 4 at 2.76 and 2 at 2.85 Å), 2 Fe at 2.74 Å and 2 Sb at 2.85 Å [cuboctahedron]", "Pd6": "4 Fe at 2.72 Å and 8 Pd (2 at 2.72, 2 at 2.73 and 4 at 2.76 Å) [cuboctahedron]", "Sb": "12 Pd (4 at 2.76 and 8 at 2.85 Å) [cuboctahedron]"}, "shortest_distances_of_other_pairs_Å": {"Fe–Fe": 3.79, "Sb–Sb": 3.9, "Fe–Sb": 4.0}, "lowest_mixture_of_other_formulas": [{"formula": "Fe2Pd7", "space_group": "Fmmm", "share_of_atoms": 0.621, "formation_energy_eV_per_atom": -0.157, "structure_is_by_analogy": true}, {"formula": "Pd20Sb7", "space_group": "R-3", "share_of_atoms": 0.193, "formation_energy_eV_per_atom": -0.439, "structure_is_from": "the Materials Project"}, {"formula": "FePd2", "space_group": "I4/mmm", "share_of_atoms": 0.186, "formation_energy_eV_per_atom": -0.161, "structure_is_from": "Alexandria"}], "energy_above_that_mixture_meV_per_atom": 17}, "structure": {"cell": {"a": 3.902, "c": 19.396}, "sites": [["Fe", "2g", 0, 0, 0.2062], ["Fe", "2g", 0, 0, 0.4017], ["Pd", "1c", 0.5, 0.5, 0], ["Pd", "2e", 0, 0.5, 0.5], ["Pd", "2h", 0.5, 0.5, 0.2054], ["Pd", "2h", 0.5, 0.5, 0.402], ["Pd", "4i", 0, 0.5, 0.1073], ["Pd", "4i", 0, 0.5, 0.3039], ["Sb", "1a", 0, 0, 0]], "relaxed_in": "r²SCAN", "before_relaxation": {"source": "a calculated one from the Alexandria database", "space_group": "P4/mmm", "cell": {"a": 3.944, "c": 19.443}, "sites": [["Fe", "2g", 0, 0, 0.207], ["Fe", "2g", 0, 0, 0.4008], ["Pd", "1c", 0.5, 0.5, 0], ["Pd", "2e", 0, 0.5, 0.5], ["Pd", "2h", 0.5, 0.5, 0.205], ["Pd", "2h", 0.5, 0.5, 0.402], ["Pd", "4i", 0, 0.5, 0.1069], ["Pd", "4i", 0, 0.5, 0.3038], ["Sb", "1a", 0, 0, 0]]}}, "notes_on_the_results": {"notes": ["The formation energy is relative to ferromagnetic bcc Fe, fcc Pd (ferromagnetic in r²SCAN, unlike the real metal; the moments lower that metal by about 10 meV per Pd atom) and rhombohedral Sb.", "The magnetic order is undecided, since the lowest states are too close to rank with confidence."]}, "run_times": {"relaxation_and_ground_state": ["The learned potential PET-OMat, first guess at the structure, which DFT may not use (20 atoms): 7 s on 4 vCPUs (AMD EPYC).", "r²SCAN single point, 2 runs (20 atoms): 29 s (144 k-points, light settings) and 33 s (32 k-points, spin-polarised) on 4 vCPUs (Intel Xeon).", "r²SCAN single point, 35 runs (spin-polarised): from 20 s (20 atoms, 144 k-points, light settings) to 5.1 min (80 atoms, 64 k-points, light settings) on 16 vCPUs, summing to 38 min.", "r²SCAN relaxation (20 atoms, 128 k-points, spin-polarised, 5 steps): 50 s on 16 vCPUs (Intel Xeon).", "r²SCAN single point with band energies (40 atoms, 392 k-points, bands at 74 k-points, spin-polarised): 10 min on 16 vCPUs (Intel Xeon).", "r²SCAN single point with density of states (40 atoms, 64 k-points, 512-point k-mesh for the density of states, spin-polarised): 89 s on 16 vCPUs (AMD EPYC).", "r²SCAN+SOC single point with density of states (40 atoms, 64 k-points, 512-point k-mesh for the density of states): 13 min on 16 vCPUs (Intel Xeon).", "Together these used 17 vCPU-hours."]}}